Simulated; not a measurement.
{"material": "amorphous Ti₅₁Nb₃₉Si₁₀ oxide", "family": "optical oxide films and glasses", "design": {"base": "Ti", "second": "Si", "second_percent": 10, "third": "Nb", "third_percent": 39, "fourth": null, "fourth_percent": 0}, "nominal_atomic_percent": {"Nb": 12.21, "O": 68.7, "Si": 3.13, "Ti": 15.96}, "method": "One cell of this glass, which learned potentials quenched from the melt and DFT then relaxed. One cell's values scatter about the glass's. Springs kept the hot anions from pairing. So fast a quench leaves more disorder than a real glass has, and the composition may really crystallise or unmix. VASP then calculated the cells in r²SCAN+rVV10 at one k-point, without spin. A cell counts as relaxed if no force is over 0.15 eV/Å. A learned potential proposes how the ions follow a strain or a field, and directions in which it slides are pinned. That can leave one cell's modulus a fifth too high. The moduli are Voigt's averages, an upper bound. Neighbours are counted within 1.32 times the cation's usual distance to its three nearest anions, and their means are over the cations. The mean bond length averages each kind of bond's median. The formation energy is from the elements' crystals and molecules, whose runs had their own cutoff and k-meshes, with no correction. The electrons' responses are plain r²SCAN's. The spectrum is of independent electrons on a finer mesh, with the empty bands raised by HSE06's shift. Tauc's line is fitted where α is 30,000 to 200,000 per cm, and no gap is given where it ends well below the cells' lowest transitions. The index is at 633 nm, from ε∞ in a finite field, with that spectrum's dispersion.", "check_against_measurements": {"summary": "Against measurements on dense films and bulk glasses of oxides and oxynitrides, this method's mean error, and its root-mean-square error in a change, were: density 1% low and 5% (45 cases); Young's modulus 18% low and 21% (29 cases); index 1% high and 3% (34 cases); dielectric constant κ 3% low and 37% (76 cases); Tauc gap 13% low and 23% (31 cases, and 1 with no value). Over amorphous materials of all sorts, they were 1% high and 2% for 50 bond lengths, and 1% high and 13% for 53 coordination numbers. No formation energy or thermal conductivity was compared.", "properties": {"density": {"bar": "met", "least_change_taken_as_resolved": "12%"}, "Young's modulus": {"bar": "missed, with an error in a change of 21% (23% among films), against a bar of 11% and 64% for predicting no change", "least_change_taken_as_resolved": "26%"}, "refractive index": {"bar": "missed, with an error in a change of 4.1% among films, against a bar of 3.5% and 19% for predicting no change", "least_change_taken_as_resolved": "7%"}, "dielectric constant κ": {"bar": "missed, with an error in a change of 37% (45% among films), against a bar of 15% and 90% for predicting no change", "least_change_taken_as_resolved": "57%"}, "Tauc gap": {"bar": "missed, with an error in a change of 23%, against a bar of 9% and 39% for predicting no change", "least_change_taken_as_resolved": "26%"}, "mean bond length": {"bar": "missed, with an error in a change of 2.7% among films, against a bar of 2% and 22% for predicting no change", "least_change_taken_as_resolved": "4%"}, "mean coordination number": {"bar": "missed, with an error in a change of 13% (15% among films), against a bar of 10% and 69% for predicting no change", "least_change_taken_as_resolved": "17%"}}}, "atoms_in_the_cell": {"Nb": 12, "O": 68, "Si": 3, "Ti": 16}, "density_g_per_cm3": 3.707, "youngs_modulus_gpa": 74.588, "mean_coordination": 5.065, "mean_bond_length_angstrom": 1.892, "formation_energy_ev_per_atom": -3.059, "static_dielectric_constant": 17.986, "refractive_index": 2.128, "tauc_gap_ev": 4.299, "bulk_modulus_gpa": 55.041, "shear_modulus_gpa": 29.27, "electronic_dielectric_constant": 4.3, "hse06_gap_between_levels_at_gamma_ev": 4.356, "failures": [], "structure_from_the_learned_potential": {"cubic_cell_side_angstrom": 11.06, "positions_angstrom": {"Nb": [[7.119, 8.74, 9.644], [1.942, 8.675, 3.989], [9.588, 4.24, 7.573], [3.799, 0.6, 4.103], [2.126, 4.168, 8.572], [10.59, 7.394, 2.002], [3.452, 6.337, 2.325], [6.638, 0.031, 2.135], [2.078, 1.271, 7.17], [8.238, 8.053, 4.283], [6.645, 3.99, 8.863], [0.333, 0.896, 0.47]], "O": [[6.444, 2.401, 10.277], [1.73, 9.051, 5.739], [4.546, 7.674, 1.443], [6.931, 6.097, 2.079], [4.801, 1.315, 5.854], [4.533, 5.291, 0.921], [1.798, 4.76, 10.326], [8.849, 8.069, 2.308], [3.261, 8.129, 7.735], [1.851, 2.253, 8.832], [6.644, 9.617, 0.983], [5.164, 7.101, 6.126], [6.401, 5.048, 10.297], [4.42, 9.946, 5.256], [5.657, 3.648, 4.969], [7.757, 0.791, 5.784], [3.951, 4.08, 9.334], [2.172, 0.407, 0.576], [9.323, 11.003, 7.629], [5.682, 4.785, 7.344], [4.372, 0.412, 10.109], [10.299, 0.739, 4.471], [7.604, 1.307, 1.31], [2.089, 5.686, 7.464], [3.658, 7.677, 3.876], [1.21, 6.76, 5.167], [3.827, 2.422, 3.487], [5.939, 3.469, 2.324], [2.68, 10.261, 3.296], [5.243, 9.01, 9.646], [0.347, 4.502, 3.925], [5.797, 10.789, 7.679], [0.313, 1.171, 6.894], [8.458, 3.221, 9.072], [0.058, 4.141, 8.512], [8.143, 10.424, 3.144], [10.579, 11.009, 1.737], [8.27, 3.883, 0.81], [9.954, 6.694, 3.95], [6.894, 9.181, 5.484], [10.289, 5.39, 6.223], [3.632, 2.499, 0.55], [10.583, 5.562, 1.528], [7.997, 5.303, 7.932], [0.491, 7.934, 8.204], [9.73, 1.384, 10.5], [7.214, 7.438, 10.899], [4.624, 0.375, 1.728], [0.161, 10.624, 9.922], [10.978, 7.991, 0.299], [2.392, 0.96, 5.232], [6.389, 8.232, 3.361], [7.42, 10.936, 9.741], [4.176, 5.117, 3.545], [9.5, 9.193, 4.94], [3.064, 3.115, 6.829], [5.853, 0.383, 3.878], [7.753, 6.627, 5.422], [5.869, 2.333, 7.941], [9.307, 2.84, 6.417], [2.269, 4.755, 1.756], [7.077, 7.767, 8.071], [2.8, 10.815, 7.934], [0.21, 8.992, 3.123], [9.145, 9.067, 9.613], [1.661, 7.153, 2.47], [2.273, 8.93, 10.092], [0.378, 2.602, 1.285]], "Si": [[10.998, 5.806, 4.835], [4.911, 3.643, 3.544], [3.728, 0.899, 0.48]], "Ti": [[5.199, 8.383, 4.886], [6.589, 4.69, 1.128], [9.921, 10.411, 3.481], [5.898, 0.797, 9.122], [0.587, 4.24, 2.134], [1.74, 7.446, 6.982], [6.242, 10.956, 5.856], [6.336, 7.8, 1.505], [3.388, 4.188, 0.04], [9.558, 1.051, 6.148], [0.501, 8.788, 9.813], [8.193, 2.415, 10.925], [3.586, 9.42, 8.917], [9.334, 10.849, 9.345], [4.879, 3.049, 6.494], [6.662, 6.42, 6.882]]}}, "structure_relaxed_by_dft": {"cubic_cell_side_angstrom": 11.099, "positions_angstrom": {"Nb": [[7.143, 8.762, 9.684], [1.965, 8.704, 4.027], [9.624, 4.243, 7.591], [3.816, 0.588, 4.119], [2.139, 4.168, 8.594], [10.647, 7.448, 2.03], [3.466, 6.36, 2.348], [6.652, 0.023, 2.141], [2.09, 1.25, 7.192], [8.274, 8.088, 4.298], [6.648, 3.997, 8.884], [0.336, 0.92, 0.469]], "O": [[6.453, 2.4, 10.286], [1.76, 9.086, 5.782], [4.556, 7.708, 1.458], [6.945, 6.126, 2.082], [4.823, 1.314, 5.874], [4.554, 5.319, 0.937], [1.804, 4.73, 10.361], [8.893, 8.117, 2.323], [3.304, 8.16, 7.767], [1.842, 2.25, 8.841], [6.658, 9.647, 0.984], [5.179, 7.111, 6.139], [6.418, 5.047, 10.325], [4.43, 9.967, 5.276], [5.672, 3.664, 4.985], [7.802, 0.775, 5.793], [3.974, 4.095, 9.368], [2.175, 0.45, 0.561], [9.329, 11.055, 7.689], [5.677, 4.797, 7.369], [4.382, 0.43, 10.142], [10.333, 0.734, 4.486], [7.58, 1.303, 1.283], [2.089, 5.718, 7.521], [3.675, 7.697, 3.894], [1.205, 6.799, 5.209], [3.848, 2.416, 3.502], [5.949, 3.494, 2.33], [2.689, 10.296, 3.313], [5.272, 9.09, 9.667], [0.386, 4.545, 3.922], [5.829, 10.844, 7.694], [0.326, 1.086, 6.909], [8.476, 3.236, 9.109], [0.066, 4.15, 8.516], [8.179, 10.473, 3.135], [10.642, 11.068, 1.754], [8.272, 3.886, 0.803], [10.003, 6.727, 3.963], [6.912, 9.225, 5.499], [10.314, 5.37, 6.222], [3.673, 2.523, 0.555], [10.663, 5.613, 1.529], [7.995, 5.277, 7.904], [0.506, 8.002, 8.24], [9.747, 1.369, 10.557], [7.19, 7.453, 10.932], [4.642, 0.369, 1.72], [0.151, 10.651, 9.971], [11.033, 8.073, 0.329], [2.42, 0.969, 5.259], [6.413, 8.272, 3.372], [7.435, 10.983, 9.786], [4.17, 5.12, 3.56], [9.52, 9.236, 4.958], [3.078, 3.115, 6.867], [5.863, 0.367, 3.895], [7.783, 6.674, 5.444], [5.886, 2.343, 7.96], [9.362, 2.81, 6.466], [2.286, 4.811, 1.741], [7.081, 7.78, 8.103], [2.827, 10.846, 7.969], [0.221, 9.026, 3.171], [9.133, 9.094, 9.666], [1.673, 7.19, 2.5], [2.316, 8.993, 10.166], [0.383, 2.63, 1.275]], "Si": [[11.044, 5.831, 4.853], [4.92, 3.65, 3.557], [3.742, 0.915, 0.478]], "Ti": [[5.228, 8.41, 4.912], [6.598, 4.715, 1.129], [9.96, 10.455, 3.479], [5.918, 0.794, 9.154], [0.606, 4.276, 2.127], [1.76, 7.486, 7.032], [6.272, 10.999, 5.868], [6.343, 7.836, 1.518], [3.415, 4.21, 0.028], [9.604, 1.027, 6.178], [0.558, 8.837, 9.871], [8.205, 2.422, 10.948], [3.611, 9.456, 8.948], [9.352, 10.874, 9.403], [4.892, 3.048, 6.511], [6.683, 6.437, 6.903]]}}, "run_times": ["melt and quench on the learned potential PET-MAD-S 1.6 (with VASP's single points, to correct its pressure), 6 runs (96 to 99 atoms): 4,321 to 8,612 s each on 4 vCPUs (AMD EPYC, Intel Xeon).", "r²SCAN+rVV10 relaxation in VASP, 6 runs (96 to 99 atoms): 381 to 1,239 s each on 16 vCPUs (AMD EPYC, Intel Xeon).", "r²SCAN response to a field in VASP, 4 runs (96 to 99 atoms): 1,202 to 3,425 s each on 16 vCPUs (AMD EPYC, Intel Xeon).", "r²SCAN+rVV10 force constants in VASP, 4 runs (96 to 99 atoms): 835 to 1,593 s each on 16 vCPUs (AMD EPYC, Intel Xeon).", "r²SCAN+rVV10 elastic constants in VASP, 6 runs (96 to 99 atoms): 933 to 2,121 s each on 16 vCPUs (AMD EPYC, Intel Xeon).", "HSE06 levels in VASP, 4 runs (96 to 99 atoms): 212 to 252 s each on 16 vCPUs (AMD EPYC, Intel Xeon).", "r²SCAN optical spectrum in VASP, 4 runs (96 to 99 atoms): 545 to 1,225 s each on 16 vCPUs (AMD EPYC, Intel Xeon).", "r²SCAN response to a field in VASP (again, by damped steps, as the Born charges had missed their sum rule) (99 atoms): 2,941 s on 16 vCPUs (Intel Xeon)."]}